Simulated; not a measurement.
{"formula": "Ca9Sn5", "space_group": "R-3", "property": "relaxed structure and formation energy", "method": {"name": "r²SCAN", "program": "dft", "known_error": "On alloys and other crystals with few anions or none in our tests, it missed measured formation enthalpies by 0.05 eV per atom and volumes by 1.5% on average. Its competing phases and elements may have used any of our builds. Put on one zero, their energies agreed within 0.13 meV per atom in nine of ten, but about one magnetic run in fifty ended in another state."}, "notes": ["A learned potential took the relaxation's first steps, and DFT finished it. No distortion of lower symmetry was looked for, except any that an order of spins or orbitals brings, so the crystal may be unstable against one.", "The values with spin–orbit coupling rest on a further run, with no atom moved. All the others leave it out.", "The hull is built from a list of measured and predicted phases of these elements, in the same method. Most of those were relaxed by a learned potential and then loosely by DFT, which in a few left the potential's cell as it was.", "A label such as Ca1 counts that element's sites, in the structure's order.", "The formation energy is relative to fcc Ca and grey Sn."], "caution": "Some of these results are doubtful; see the notes after them.", "values": {"formation_energy_eV_per_atom": -0.75, "energy_above_hull_meV_per_atom": 14, "cohesive_energy_eV_per_atom": 3.25, "band_gap_eV": 0.35, "gap_is_direct": false, "least_direct_gap_eV": 0.37, "density_g_per_cm3": 3.53, "volume_Å3_per_atom": 32.09, "magnetic_order": "none", "formation_energy_with_spin_orbit_eV_per_atom": -0.751, "band_gap_with_spin_orbit_eV": 0.32, "least_direct_gap_with_spin_orbit_eV": 0.32, "dimensions_of_bonding": 3, "is_polar": false, "nearest_neighbours_Å": {"Sn–Sn": 3.03, "Ca–Sn": 3.1}, "neighbours": {"Ca1": "5 Sn at 3.35 to 3.55 Å and 8 Ca at 3.83 to 4.20 Å", "Ca2": "4 Sn (1 at 3.10, 1 at 3.19 and 2 at 3.28 Å) and 8 Ca at 3.72 to 3.91 Å", "Ca3": "4 Sn at 3.15 to 3.44 Å and 7 Ca at 3.70 to 3.89 Å [1 more Sn at 4.00 Å]", "Sn1": "1 Sn at 3.09 Å and 6 Ca (3 at 3.10 and 3 at 3.40 Å) [3 more Ca at 4.05 Å]", "Sn2": "1 Sn at 3.03 Å and 6 Ca (3 at 3.15 and 3 at 3.35 Å) [3 more Ca at 4.00 Å]", "Sn3": "9 Ca at 3.16 to 3.55 Å"}, "lowest_mixture_of_other_formulas": [{"formula": "Ca2Sn", "space_group": "Pnma", "share_of_atoms": 0.857, "formation_energy_eV_per_atom": -0.766, "structure_is_from": "the Materials Project"}, {"formula": "CaSn", "space_group": "Cmcm", "share_of_atoms": 0.143, "formation_energy_eV_per_atom": -0.75, "structure_is_from": "the Materials Project"}], "energy_above_that_mixture_meV_per_atom": 14}, "structure": {"cell": {"a": 14.704, "c": 14.398}, "sites": [["Ca", "18f", 0.062, 0.204, 0.2541], ["Ca", "18f", 0.0738, 0.2356, 0.9241], ["Ca", "18f", 0.0759, 0.2387, 0.5702], ["Sn", "6c", 0, 0, 0.1072], ["Sn", "6c", 0, 0, 0.3947], ["Sn", "18f", 0.0037, 0.328, 0.748]], "relaxed_in": "r²SCAN", "before_relaxation": {"source": "a guess, made by putting other elements into another crystal's structure, and relaxing or resizing it with learned potentials", "space_group": "R-3", "cell": {"a": 14.717, "c": 14.413}, "sites": [["Ca", "18f", 0.061, 0.2021, 0.2527], ["Ca", "18f", 0.0737, 0.2348, 0.9245], ["Ca", "18f", 0.0738, 0.2363, 0.5711], ["Sn", "6c", 0, 0, 0.1089], ["Sn", "6c", 0, 0, 0.3932], ["Sn", "18f", 0.0031, 0.328, 0.7484]]}}, "notes_on_the_results": {"notes": ["With a gap as narrow as this crystal's, r²SCAN can put the wrong valley lowest, as it does in Ge.", "No other structure of this formula was found to lie lower.", "The relaxed crystal is itself among the listed phases, one built by analogy with a form of Mg₉Sn₅.", "No moments survive from a start with parallel spins.", "The band gap is indirect, from a point near k = (0.3, 0.07, 0.06) to Γ. At their nearest, the two edges' k-points lie 0.17 Å⁻¹ apart. The least direct gap lies at Γ. Here k is in the reciprocal axes of the conventional cell.", "Spin–orbit coupling changes the gap by at most a third, and on average narrows the direct gaps by under a third of the least one, so the bands are taken not to be inverted by it. Its band edges weren't searched for again with spin–orbit coupling, so its gap with that may be too wide.", "In r²SCAN, a gap as narrow as this crystal's is often half the real one, or less."]}, "run_times": {"relaxation_and_ground_state": ["The learned potential PET-MAD, first guess at the structure, which DFT may not use (28 atoms): 9 s on 4 vCPUs (AMD EPYC).", "r²SCAN single point, 5 runs (28 atoms): from 5 s (3×3×3 k-mesh, light settings) to 22 s (3×3×3 k-mesh, spin-polarised) on 16 vCPUs (Intel Xeon), summing to 82 s.", "r²SCAN relaxation (28 atoms, 3×3×3 k-mesh, 5 steps): 27 s on 16 vCPUs (Intel Xeon).", "r²SCAN single point with band energies, 3 runs (28 atoms, 54 k-points): from 31 s (bands at 50 k-points) to 43 s (bands at 19 k-points) on 16 vCPUs, summing to 1.9 min.", "r²SCAN+SOC single point with band energies (28 atoms, 3×3×3 k-mesh, bands at 8 k-points): 59 s on 16 vCPUs (Intel Xeon).", "Together these used 77 vCPU-minutes."]}}